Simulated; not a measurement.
{"formula": "LiGa(NH2)4", "space_group": "P2_1", "property": "lattice thermal conductivity", "of": {"temperature_K": 600}, "method": {"name": "the phonons' Boltzmann equation by relaxation times, with three-phonon and isotope scattering, and wave-like tunnelling between branches, on forces from r²SCAN+rVV10", "program": "The DFT code and phono3py 4.13, with our own scripts for the force constants", "known_error": "In our tests near 300 K, some in PBEsol, crystals that were too anharmonic for this method or had imaginary modes came out at 0.3 to 4 times the measured value."}, "notes": ["The crystal is taken as perfectly ordered, and any mixing of its elements on one kind of site, as in a solid solution, would usually lower the conductivity, and greatly if their masses differ widely.", "Hydrogen's zero-point motion is large, and its effect on the force constants is left out. An element's sites are numbered in the order in which the structure lists them.", "Wavevectors q are in the reciprocal axes of the conventional cell.", "The remaining notes are on the crystal's structure and ground state.", "The gap in r²SCAN+rVV10 is typically 20 to 30% too narrow, by our tests."], "caution": "Some of these results are doubtful; see the notes after them.", "structure": {"cell": {"a": 5.834, "b": 7.285, "c": 5.741, "beta": 103.85}, "sites": [["Li", "2a", 0.1173, 0, 0.3934], ["Ga", "2a", 0.3777, 0.2773, 0.65], ["N", "2a", 0.2382, 0.4879, 0.7594], ["N", "2a", 0.2409, 0.0613, 0.7626], ["N", "2a", 0.2459, 0.2539, 0.3113], ["N", "2a", 0.2841, 0.7793, 0.2825], ["H", "2a", 0.158, 0.0986, 0.8925], ["H", "2a", 0.113, 0.3463, 0.2558], ["H", "2a", 0.2484, 0.4864, 0.9386], ["H", "2a", 0.2206, 0.6612, 0.3386], ["H", "2a", 0.2147, 0.7814, 0.1019], ["H", "2a", 0.3191, 0.6066, 0.7314], ["H", "2a", 0.3726, -0.0228, 0.8502], ["H", "2a", 0.359, 0.2694, 0.2037]], "relaxed_in": "r²SCAN+rVV10", "starting_structure": "a calculated one from the Materials Project"}, "values": {"conductivity_W_per_m_K": null}, "ground_state": {"method": "r²SCAN+rVV10", "program": "dft", "energy_above_hull_meV_per_atom": 6, "magnetic_order": "none"}, "notes_on_the_results": {"notes": ["The conductivity isn't settled, since the fitted force constants give imaginary phonons, among them one of 15i cm⁻¹ at q = (0, 0, 1/2) (in the Brillouin zone of P2_1), with 46% of its kinetic energy on Ga, 27% on N (10% on N1) and 22% on H, so the crystal may be unstable at 0 K in this method, though the error from the fit or the k-points can be as large in a soft mode.", "With the imaginary modes simply left out, phono3py gives 3.5 W/(m K) at 600 K, as a mean over directions, with principal values from 3.0 to 4.4. That is by relaxation times and tunnelling, and without four-phonon scattering. It may be far off, and counts as no value. In our test in DFT, five real crystals with modes of up to 110i cm⁻¹ came out at 0.3 to 1.9 times their measured conductivities.", "In its harmonic spectrum, by frozen waves, a mode at Γ or on the zone's boundary is too soft, beside the calculation's noise, to be sure of its frequency or that it's real.", "The remaining notes are on the crystal's structure and ground state.", "The crystal lies 6 meV per atom above another structure of this formula, one from the Materials Project in space group P2_1/c."]}, "run_times": {"this_property": ["Drawing of randomly displaced supercells: 6 s on 4 vCPUs (AMD EPYC).", "r²SCAN+rVV10 single point, 146 runs: from 5 s (84 atoms, 4 k-points) to 15 s (140 atoms, 6 k-points) on 16 vCPUs (AMD EPYC), summing to 22 min.", "r²SCAN DFPT permittivity and Born charges with their ground state (28 atoms, 40 k-points, further k-points of its own for the field's response): 22 s on 16 vCPUs (AMD EPYC).", "phono3py, harmonic phonons, after a fit of force constants to given forces (28 atoms, 175 q-points): 17 min on 32 vCPUs (AMD EPYC).", "phono3py, phonon Boltzmann transport by relaxation times with three-phonon scattering, after a fit of force constants to given forces (28 atoms, 175 q-points): 14 min on 32 vCPUs (AMD EPYC).", "Together these used 23 vCPU-hours."]}}